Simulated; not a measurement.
{"formula": "LaBiTe", "space_group": "Pnma", "property": "refractive index and optical absorption", "method": {"name": "r²SCAN+rVV10 by independent particles, moved to HSE06's gap, without excitons, local fields, phonons or spin–orbit coupling", "program": "dft", "known_error": "In our tests on 54 crystals with direct gaps over 1.2 eV, it missed the refractive index measured below the gap by 3% on average, while Abbe numbers were about a quarter too high, and absorption near the edge was often only half the measured."}, "notes": ["If p, d or f levels of Bi and Te form a band edge, spin–orbit coupling mixes them, which can brighten a weak or forbidden transition, though not one that parity forbids, and can shrink the spread between polarisations. r²SCAN+rVV10 misplaces the f levels of La, so the transitions from or to them are unreliable.", "Coordinates of k are in the reciprocal axes of the conventional cell.", "The remaining notes are on the crystal's structure and ground state.", "The ground state's two gaps alone don't show whether spin–orbit coupling has inverted the bands.", "Without spin–orbit coupling, the gap in r²SCAN+rVV10 of a compound of Pb, Bi or Po can be far wider than the real one, as it is in PbTe and Bi₂Te₃.", "With spin–orbit coupling a gap in r²SCAN+rVV10 is usually too narrow, unless the bands are inverted, so it needn't be nearer the real one than the gap without."], "caution": "Some of these results are doubtful; see the notes after them.", "values": {"refractive_index_at_long_wavelengths": 4.04, "electronic_permittivity": 16.3, "refractive_index_at_589_nm": 4.84, "refractive_index_at_589_nm_by_polarisation": {"along a": 5.66, "along b": 4.6, "along c": 4.26}, "birefringence_at_long_wavelengths": 0.599, "birefringence_at_589_nm": 1.398, "abbe_number": null, "onset_of_direct_absorption_at_1_per_μm_eV": 1.06, "onset_above_band_gap_eV": 0.62, "onset_of_direct_absorption_at_10_per_μm_eV": 1.32, "direct_absorption_at_589_nm_per_μm": 35, "efficiency_of_an_ideal_solar_cell_0.5_μm_thick_by_direct_absorption_percent": 8.2}, "structure": {"cell": {"a": 8.122, "b": 4.439, "c": 10.893}, "sites": [["La", "4c", 0.2124, 0.25, 0.1555], ["Bi", "4c", 0.1119, 0.25, 0.4554], ["Te", "4c", 0.0871, 0.25, 0.8405]], "relaxed_in": "r²SCAN+rVV10", "starting_structure": "a guess, made by putting other elements into a known structure and scaling its cell"}, "ground_state": {"method": "r²SCAN+rVV10", "program": "dft", "energy_above_hull_meV_per_atom": 45, "magnetic_order": "none"}, "notes_on_the_results": {"notes": ["Every transition is moved up by 0.13 eV, which makes the least direct gap 0.75 eV, as in HSE06. The band gap in HSE06 is 0.44 eV, and without phonons nothing is absorbed between the two.", "The transition across r²SCAN+rVV10's least direct gap, at a point near k = (0, 0, 0.11), is weak: its Kane energy 2|p|²/m is 0.03 eV, as a mean over polarisations (0.10 along a, 0.00 along b and 0.00 along c). The first transition at that point whose mean Kane energy is 1 eV or more lies 1.84 eV higher.", "Direct absorption that is under 1 per μm, but can still matter in a thick piece, begins at the least direct gap of 0.75 eV.", "Some polarisation reaches 1 per μm at 1.01 eV, and at 1.18 eV all of them do, a spread of 0.16 eV. By axis, it is first reached at 1.06 eV along a, 1.18 eV along b and 1.01 eV along c.", "Up to 8 eV, the mean ε₂, smoothed by 0.1 eV, has a peak of 22 at 2.8 eV.", "Light of 589 nm lies above the direct gap, so the index there is the real part of a complex one, which we haven't tested and which can change fast with the wavelength. The mean index doesn't rise from 656 nm to 486, where it is 4.75 and 4.31, so it has no Abbe number.", "Sunlight (AM1.5G) offers 66.8 mA/cm² above the band gap of 0.44 eV, of which a film 500 nm thick on a mirror, with no reflection at its front, absorbs 49.2 by direct transitions. With only the radiative loss of a perfect absorber with that gap, a film's efficiency would be 8.2%. With so indirect a gap a real film also absorbs with a phonon's help, as silicon does, and could be far more efficient.", "Spin–orbit coupling, which is left out, narrows the least direct gap by 0.25 eV, and may move the onsets by as much. A solar cell's efficiency could be far from this one.", "Spin–orbit coupling may invert these bands, which would make this spectrum's edge false.", "The onsets share the error of HSE06's gap. In our tests on 27 semiconductors to which it gave under 1 eV, HSE06 missed the measured gap by 0.2 eV on average.", "The remaining notes are on the crystal's structure and ground state.", "The crystal lies 45 meV per atom above another structure of this formula, one built by analogy with a form of LaSbTe, in space group P4/nmm."]}, "run_times": {"this_property": ["HSE06 single point with band energies (12 atoms, 54 k-points, bands at 5 k-points): 54 s on 16 vCPUs (Intel Xeon).", "r²SCAN+rVV10 single point with independent-particle optics (12 atoms, 96 k-points, 48-point k-mesh for the optics, 200 bands, k·p interpolation between the k-points): 4.5 min on 4 vCPUs (Intel Xeon).", "r²SCAN+rVV10 single point with independent-particle optics (12 atoms, 96 k-points, 1 k-point for the optics, 68 empty bands): 1.8 min on 4 vCPUs (Intel Xeon).", "Together these used 40 vCPU-minutes."]}}